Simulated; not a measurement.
{"formula": "YTa(PO4)2(SO4)", "space_group": "Cc", "property": "Raman spectrum", "method": {"name": "harmonic modes at Γ, from force constants, Born charges and Raman tensors by perturbation theory in r²SCAN, with Placzek's formula for a powder's areas at 532 nm and 300 K, off resonance", "program": "The DFT code, with our own scripts for the modes, their symmetries and their areas", "known_error": "In our tests on 40 insulators, half of 110 measured Raman lines were met within 1.4%, and nine in ten within 7%; the line of largest area was the one that is measured strongest in 8 of 10 crystals (whose spectra we took from memory), and no efficiency was set against a measured one."}, "notes": ["Strongest means of largest area. Widths aren't calculated, and a narrow line may stand taller.", "Only a few kinds of bond are examined in naming a mode's motion, so it may also stretch others.", "Polar modes are given at their transverse frequencies, with only the Raman area that is scattered within about 15 cm⁻¹ of those. Their longitudinal and oblique waves scatter at other frequencies, and are left out of the lines, the total and the shares.", "Stability away from Γ wasn't calculated.", "The values leave out spin–orbit coupling.", "The remaining notes are on the crystal's structure and ground state.", "In a wide-gap oxide of Ti, V, Nb, Ta, Mo or W, the gap in r²SCAN is typically 0 to 15% below the measured edge of absorption, by our tests."], "values": {"lines_allowed_by_symmetry": 99, "strongest_line_cm-1": 1000, "strongest_line_percent_of_area": 11, "strongest_line_efficiency_1e-9_per_cm_per_sr": 41, "total_efficiency_1e-9_per_cm_per_sr": 390, "lines": [{"frequency_cm-1": 22, "symmetry": "A″", "area_percent_of_strongest": null, "kinetic_energy_and_motion": "O 92%"}, {"frequency_cm-1": 28, "symmetry": "A′", "area_percent_of_strongest": null, "kinetic_energy_and_motion": "O 90%"}, {"frequency_cm-1": 54, "symmetry": "A″", "area_percent_of_strongest": 2, "kinetic_energy_and_motion": "O 88%; turns PO₄ groups"}, {"frequency_cm-1": 79, "symmetry": "A′", "area_percent_of_strongest": 3, "kinetic_energy_and_motion": "O 92%"}, {"frequency_cm-1": 85, "symmetry": "A′", "area_percent_of_strongest": 5, "kinetic_energy_and_motion": "O 64%, Ta 18%"}, {"frequency_cm-1": 86, "symmetry": "A″", "area_percent_of_strongest": 7, "kinetic_energy_and_motion": "O 91%"}, {"frequency_cm-1": 102, "symmetry": "A″", "area_percent_of_strongest": 2, "kinetic_energy_and_motion": "O 72%"}, {"frequency_cm-1": 108, "symmetry": "A′", "area_percent_of_strongest": 6, "kinetic_energy_and_motion": "O 52%, Y 18%, Ta 17%"}, {"frequency_cm-1": 112, "symmetry": "A″", "area_percent_of_strongest": 2, "kinetic_energy_and_motion": "O 50%, Ta 16%, S 16%"}, {"frequency_cm-1": 115, "symmetry": "A′", "area_percent_of_strongest": 4, "kinetic_energy_and_motion": "O 61%"}, {"frequency_cm-1": 119, "symmetry": "A′", "area_percent_of_strongest": 1, "kinetic_energy_and_motion": "O 64%"}, {"frequency_cm-1": 119, "symmetry": "A″", "area_percent_of_strongest": 1, "kinetic_energy_and_motion": "O 52%, P 17%, Ta 16%"}, {"frequency_cm-1": 132, "symmetry": "A″", "area_percent_of_strongest": "<1", "kinetic_energy_and_motion": "O 53%, Y 24%"}, {"frequency_cm-1": 134, "symmetry": "A′", "area_percent_of_strongest": 4, "kinetic_energy_and_motion": "O 64%"}, {"frequency_cm-1": 142, "symmetry": "A′", "area_percent_of_strongest": 13, "kinetic_energy_and_motion": "O 50%, Y 23%, P 18%"}, {"frequency_cm-1": 145, "symmetry": "A″", "area_percent_of_strongest": 8, "kinetic_energy_and_motion": "O 49%, Ta 29%"}, {"frequency_cm-1": 147, "symmetry": "A′", "area_percent_of_strongest": 4, "kinetic_energy_and_motion": "O 49%, Ta 34%"}, {"frequency_cm-1": 153, "symmetry": "A′", "area_percent_of_strongest": 6, "kinetic_energy_and_motion": "O 79%"}, {"frequency_cm-1": 155, "symmetry": "A″", "area_percent_of_strongest": 1, "kinetic_energy_and_motion": "O 63%, Y 22%"}, {"frequency_cm-1": 160, "symmetry": "A″", "area_percent_of_strongest": 2, "kinetic_energy_and_motion": "O 76%"}, {"frequency_cm-1": 162, "symmetry": "A″", "area_percent_of_strongest": 12, "kinetic_energy_and_motion": "O 60%, Ta 34%"}, {"frequency_cm-1": 164, "symmetry": "A′", "area_percent_of_strongest": 11, "kinetic_energy_and_motion": "O 70%"}, {"frequency_cm-1": 179, "symmetry": "A′", "area_percent_of_strongest": 13, "kinetic_energy_and_motion": "O 81%"}, {"frequency_cm-1": 181, "symmetry": "A″", "area_percent_of_strongest": 5, "kinetic_energy_and_motion": "O 80%; turns PO₄ groups"}, {"frequency_cm-1": 199, "symmetry": "A′", "area_percent_of_strongest": 2, "kinetic_energy_and_motion": "O 84%"}, {"frequency_cm-1": 201, "symmetry": "A″", "area_percent_of_strongest": 9, "kinetic_energy_and_motion": "O 69%, Y 17%"}, {"frequency_cm-1": 207, "symmetry": "A″", "area_percent_of_strongest": 2, "kinetic_energy_and_motion": "O 66%, Y 16%"}, {"frequency_cm-1": 211, "symmetry": "A″", "area_percent_of_strongest": 2, "kinetic_energy_and_motion": "O 51%, Ta 34%"}, {"frequency_cm-1": 213, "symmetry": "A′", "area_percent_of_strongest": 9, "kinetic_energy_and_motion": "O 72%"}, {"frequency_cm-1": 215, "symmetry": "A″", "area_percent_of_strongest": 15, "kinetic_energy_and_motion": "O 58%, Y 23%"}, {"frequency_cm-1": 217, "symmetry": "A′", "area_percent_of_strongest": 16, "kinetic_energy_and_motion": "O 56%, Ta 38%"}, {"frequency_cm-1": 230, "symmetry": "A″", "area_percent_of_strongest": 11, "kinetic_energy_and_motion": "O 53%, Ta 35%"}, {"frequency_cm-1": 232, "symmetry": "A′", "area_percent_of_strongest": 27, "kinetic_energy_and_motion": "O 57%, Y 25%"}, {"frequency_cm-1": 250, "symmetry": "A″", "area_percent_of_strongest": 12, "kinetic_energy_and_motion": "Y 45%, O 45%"}, {"frequency_cm-1": 254, "symmetry": "A′", "area_percent_of_strongest": 12, "kinetic_energy_and_motion": "O 58%, Y 34%"}, {"frequency_cm-1": 263, "symmetry": "A′", "area_percent_of_strongest": 7, "kinetic_energy_and_motion": "O 59%, Y 31%"}, {"frequency_cm-1": 264, "symmetry": "A″", "area_percent_of_strongest": 4, "kinetic_energy_and_motion": "O 74%"}, {"frequency_cm-1": 265, "symmetry": "A′", "area_percent_of_strongest": 9, "kinetic_energy_and_motion": "O 85%"}, {"frequency_cm-1": 285, "symmetry": "A″", "area_percent_of_strongest": 3, "kinetic_energy_and_motion": "O 67%, P 18%; shifts PO₄ groups"}, {"frequency_cm-1": 295, "symmetry": "A′", "area_percent_of_strongest": 5, "kinetic_energy_and_motion": "O 64%, Y 24%"}, {"frequency_cm-1": 306, "symmetry": "A″", "area_percent_of_strongest": 4, "kinetic_energy_and_motion": "O 65%, Y 22%"}, {"frequency_cm-1": 338, "symmetry": "A′", "area_percent_of_strongest": 7, "kinetic_energy_and_motion": "O 88%"}, {"frequency_cm-1": 354, "symmetry": "A′", "area_percent_of_strongest": 3, "kinetic_energy_and_motion": "O 95%"}, {"frequency_cm-1": 363, "symmetry": "A″", "area_percent_of_strongest": 9, "kinetic_energy_and_motion": "O 94%"}, {"frequency_cm-1": 370, "symmetry": "A″", "area_percent_of_strongest": "<1", "kinetic_energy_and_motion": "O 98%; bends PO₄ groups"}, {"frequency_cm-1": 383, "symmetry": "A″", "area_percent_of_strongest": 4, "kinetic_energy_and_motion": "O 95%"}, {"frequency_cm-1": 393, "symmetry": "A′", "area_percent_of_strongest": 14, "kinetic_energy_and_motion": "O 98%; bends PO₄ groups"}, {"frequency_cm-1": 405, "symmetry": "A″", "area_percent_of_strongest": 6, "kinetic_energy_and_motion": "O 96%; bends PO₄ groups"}, {"frequency_cm-1": 409, "symmetry": "A′", "area_percent_of_strongest": 16, "kinetic_energy_and_motion": "O 97%; bends PO₄ groups"}, {"frequency_cm-1": 415, "symmetry": "A′", "area_percent_of_strongest": 22, "kinetic_energy_and_motion": "O 95%; bends PO₄ groups"}, {"frequency_cm-1": 421, "symmetry": "A′", "area_percent_of_strongest": 7, "kinetic_energy_and_motion": "O 97%; bends PO₄ groups"}, {"frequency_cm-1": 425, "symmetry": "A″", "area_percent_of_strongest": 1, "kinetic_energy_and_motion": "O 95%; bends PO₄ groups"}, {"frequency_cm-1": 433, "symmetry": "A″", "area_percent_of_strongest": 1, "kinetic_energy_and_motion": "O 96%; bends PO₄ groups"}, {"frequency_cm-1": 436, "symmetry": "A′", "area_percent_of_strongest": 2, "kinetic_energy_and_motion": "O 99%; bends SO₄ groups"}, {"frequency_cm-1": 437, "symmetry": "A″", "area_percent_of_strongest": 3, "kinetic_energy_and_motion": "O 96%; bends SO₄ groups"}, {"frequency_cm-1": 450, "symmetry": "A′", "area_percent_of_strongest": 5, "kinetic_energy_and_motion": "O 99%; bends SO₄ groups"}, {"frequency_cm-1": 451, "symmetry": "A″", "area_percent_of_strongest": 7, "kinetic_energy_and_motion": "O 98%; bends SO₄ groups"}, {"frequency_cm-1": 533, "symmetry": "A′", "area_percent_of_strongest": "<1", "kinetic_energy_and_motion": "O 65%, P 34%; bends PO₄ groups"}, {"frequency_cm-1": 547, "symmetry": "A″", "area_percent_of_strongest": "<1", "kinetic_energy_and_motion": "O 65%, P 33%; bends PO₄ groups"}, {"frequency_cm-1": 549, "symmetry": "A′", "area_percent_of_strongest": "<1", "kinetic_energy_and_motion": "O 62%, P 34%; bends PO₄ groups"}, {"frequency_cm-1": 556, "symmetry": "A″", "area_percent_of_strongest": "<1", "kinetic_energy_and_motion": "O 66%, P 29%; bends PO₄ groups"}, {"frequency_cm-1": 570, "symmetry": "A″", "area_percent_of_strongest": 1, "kinetic_energy_and_motion": "P 57%, O 39%; bends PO₄ groups"}, {"frequency_cm-1": 580, "symmetry": "A′", "area_percent_of_strongest": 2, "kinetic_energy_and_motion": "O 46%, P 37%"}, {"frequency_cm-1": 584, "symmetry": "A′", "area_percent_of_strongest": 4, "kinetic_energy_and_motion": "P 46%, O 42%; bends PO₄ groups"}, {"frequency_cm-1": 589, "symmetry": "A″", "area_percent_of_strongest": 1, "kinetic_energy_and_motion": "O 68%, S 26%; bends SO₄ groups"}, {"frequency_cm-1": 594, "symmetry": "A″", "area_percent_of_strongest": 1, "kinetic_energy_and_motion": "P 46%, O 45%; bends PO₄ groups"}, {"frequency_cm-1": 600, "symmetry": "A′", "area_percent_of_strongest": "<1", "kinetic_energy_and_motion": "O 62%, P 19%"}, {"frequency_cm-1": 608, "symmetry": "A′", "area_percent_of_strongest": 3, "kinetic_energy_and_motion": "O 64%, S 27%; bends SO₄ groups"}, {"frequency_cm-1": 611, "symmetry": "A″", "area_percent_of_strongest": "<1", "kinetic_energy_and_motion": "O 65%, S 26%; bends SO₄ groups"}, {"frequency_cm-1": 622, "symmetry": "A′", "area_percent_of_strongest": 12, "kinetic_energy_and_motion": "O 61%, P 37%; bends PO₄ groups"}, {"frequency_cm-1": 629, "symmetry": "A″", "area_percent_of_strongest": 2, "kinetic_energy_and_motion": "O 61%, P 35%; bends PO₄ groups"}, {"frequency_cm-1": 640, "symmetry": "A′", "area_percent_of_strongest": 6, "kinetic_energy_and_motion": "O 65%, P 28%; bends PO₄ groups"}, {"frequency_cm-1": 643, "symmetry": "A″", "area_percent_of_strongest": "<1", "kinetic_energy_and_motion": "O 65%, P 30%; bends PO₄ groups"}, {"frequency_cm-1": 655, "symmetry": "A′", "area_percent_of_strongest": 4, "kinetic_energy_and_motion": "O 69%, S 25%; bends SO₄ groups"}, {"frequency_cm-1": 659, "symmetry": "A″", "area_percent_of_strongest": 4, "kinetic_energy_and_motion": "O 72%, S 26%; bends SO₄ groups"}, {"frequency_cm-1": 831, "symmetry": "A′", "area_percent_of_strongest": 3, "kinetic_energy_and_motion": "O 71%, P 29%; stretches P–O antisymmetrically"}, {"frequency_cm-1": 846, "symmetry": "A′", "area_percent_of_strongest": 3, "kinetic_energy_and_motion": "O 76%, P 24%; stretches P–O antisymmetrically"}, {"frequency_cm-1": 865, "symmetry": "A″", "area_percent_of_strongest": 4, "kinetic_energy_and_motion": "O 79%, P 21%; stretches P–O antisymmetrically"}, {"frequency_cm-1": 935, "symmetry": "A″", "area_percent_of_strongest": 4, "kinetic_energy_and_motion": "O 66%, S 21%"}, {"frequency_cm-1": 939, "symmetry": "A″", "area_percent_of_strongest": 11, "kinetic_energy_and_motion": "O 78%, P 20%; stretches P–O"}, {"frequency_cm-1": 968, "symmetry": "A″", "area_percent_of_strongest": 3, "kinetic_energy_and_motion": "O 80%, P 17%; stretches P–O"}, {"frequency_cm-1": 978, "symmetry": "A′", "area_percent_of_strongest": 11, "kinetic_energy_and_motion": "O 80%, P 17%; stretches P–O"}, {"frequency_cm-1": 993, "symmetry": "A′", "area_percent_of_strongest": 38, "kinetic_energy_and_motion": "O 64%, S 33%; stretches S–O antisymmetrically"}, {"frequency_cm-1": 1000, "symmetry": "A′", "area_percent_of_strongest": 100, "kinetic_energy_and_motion": "O 80%; stretches S–O"}, {"frequency_cm-1": 1042, "symmetry": "A″", "area_percent_of_strongest": 20, "kinetic_energy_and_motion": "O 87%; stretches S–O"}, {"frequency_cm-1": 1086, "symmetry": "A′", "area_percent_of_strongest": 14, "kinetic_energy_and_motion": "O 97%; stretches Ta–O"}, {"frequency_cm-1": 1125, "symmetry": "A″", "area_percent_of_strongest": 13, "kinetic_energy_and_motion": "O 84%, P 16%; stretches P–O"}, {"frequency_cm-1": 1126, "symmetry": "A′", "area_percent_of_strongest": 22, "kinetic_energy_and_motion": "O 82%, P 17%; stretches P–O"}, {"frequency_cm-1": 1131, "symmetry": "A″", "area_percent_of_strongest": 32, "kinetic_energy_and_motion": "O 84%, P 15%; stretches P–O"}, {"frequency_cm-1": 1149, "symmetry": "A′", "area_percent_of_strongest": 24, "kinetic_energy_and_motion": "O 79%; stretches P–O"}, {"frequency_cm-1": 1166, "symmetry": "A″", "area_percent_of_strongest": 7, "kinetic_energy_and_motion": "O 69%, S 20%; stretches S–O antisymmetrically"}, {"frequency_cm-1": 1180, "symmetry": "A″", "area_percent_of_strongest": 14, "kinetic_energy_and_motion": "O 68%, S 27%; stretches S–O antisymmetrically"}, {"frequency_cm-1": 1187, "symmetry": "A′", "area_percent_of_strongest": 29, "kinetic_energy_and_motion": "O 60%, P 37%; stretches P–O antisymmetrically"}, {"frequency_cm-1": 1211, "symmetry": "A″", "area_percent_of_strongest": 17, "kinetic_energy_and_motion": "O 60%, P 36%; stretches P–O antisymmetrically"}, {"frequency_cm-1": 1213, "symmetry": "A′", "area_percent_of_strongest": 43, "kinetic_energy_and_motion": "O 60%, P 32%; stretches P–O antisymmetrically"}, {"frequency_cm-1": 1224, "symmetry": "A″", "area_percent_of_strongest": 35, "kinetic_energy_and_motion": "O 60%, P 21%, S 20%"}, {"frequency_cm-1": 1237, "symmetry": "A′", "area_percent_of_strongest": 48, "kinetic_energy_and_motion": "O 63%, P 19%, S 18%; stretches P–O antisymmetrically"}, {"frequency_cm-1": 1255, "symmetry": "A′", "area_percent_of_strongest": 38, "kinetic_energy_and_motion": "O 63%, S 33%; stretches S–O antisymmetrically"}, {"frequency_cm-1": 1335, "symmetry": "A″", "area_percent_of_strongest": "<1", "kinetic_energy_and_motion": "O 61%, P 23%, S 17%; stretches P–O antisymmetrically"}], "optical_modes_by_where_symmetry_allows_them": {"Raman and infrared": "49A′ + 50A″"}, "mean_electronic_permittivity": 2.76}, "structure": {"cell": {"a": 15.49, "b": 8.919, "c": 9.241, "beta": 124.73}, "sites": [["Y", "4a", -0.0028, 0.2492, -0.008], ["Ta", "4a", 0.2169, 0.2606, 0.6487], ["P", "4a", 0.127, 0.4715, 0.8352], ["P", "4a", 0.4659, 0.3663, 0.8308], ["S", "4a", 0.2442, 0.0811, 0.3408], ["O", "4a", 0.0519, 0.4377, 0.1772], ["O", "4a", 0.0778, 0.3578, 0.8857], ["O", "4a", 0.0671, 0.2121, 0.491], ["O", "4a", 0.1606, 0.1615, 0.1894], ["O", "4a", 0.2019, 0.4212, 0.4962], ["O", "4a", 0.2028, 0.3874, 0.7992], ["O", "4a", 0.2306, 0.084, 0.8046], ["O", "4a", 0.2407, 0.105, 0.4973], ["O", "4a", 0.345, 0.1248, 0.377], ["O", "4a", 0.3688, 0.2773, 0.7996], ["O", "4a", 0.4601, 0.4744, 0.3763], ["O", "4a", 0.4646, 0.3523, 0.6689]], "relaxed_in": "r²SCAN", "starting_structure": "a calculated one from the Materials Project"}, "ground_state": {"method": "r²SCAN", "program": "dft", "energy_above_hull_meV_per_atom": 36, "magnetic_order": "none"}, "notes_on_the_results": {"notes": ["Its lines under 50 cm⁻¹ aren't counted among the strongest, in the shares or in the efficiencies. They lie close to the laser's own line, and their areas go nearly as the inverse square of an unsure frequency. As calculated, and in percent of the strongest line above 50 cm⁻¹, those areas are 30 at 22 and 30 at 28 cm⁻¹.", "In the vibration at 1000 cm⁻¹, with the largest move of an atom taken as 0.1 Å, the first-order changes of length include −0.01 to +0.14 Å for S–O (1.44 to 1.50 Å long, and changing most at 1.49), −0.07 to +0.01 Å for P–O (1.49 to 1.58 Å long, and changing most at 1.58), −0.09 to +0.05 Å for Ta–O (1.90 to 2.15 Å long, and changing most at 2.15) and −0.02 to 0.00 Å for Y–O (2.16 to 2.26 Å long, and changing most at 2.26).", "For the three strongest lines above 50 cm⁻¹, the sites with at least 15% of the kinetic energy are: O8 (39%) in the A′ line at 1000 cm⁻¹; O1 (26%), O9 (24%), S (18%) and P1 (15%) in the A′ line at 1237 cm⁻¹; P1 (29%), O2 (22%) and O1 (18%) in the A′ line at 1213 cm⁻¹. An element's sites are numbered in the structure's order."]}, "run_times": {"this_property": ["r²SCAN DFPT Γ-point phonons, permittivity and Born charges with their ground state (34 atoms, 24 k-points, further k-points of its own for the field's response): 2.1 min on 16 vCPUs (AMD EPYC).", "r²SCAN DFPT Raman tensors and χ⁽²⁾ with their ground state (34 atoms, 2×2×2 k-mesh, further k-points of its own for the field's response): 2.1 min on 16 vCPUs (Intel Xeon).", "Together these used 67 vCPU-minutes."]}}